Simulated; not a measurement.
{"material": "amorphous Si₀.₆Zn₀.₄O₁.₆ on 4H-SiC", "family": "amorphous insulators on GaN and silicon carbide", "design": {"channel": "4H-SiC", "host": "Si", "guest": "Zn", "share": 0.4, "nitrogen": 0}, "what": "one periodic stack of amorphous Si₀.₆Zn₀.₄O₁.₆ and 4H-SiC(0001), with two interfaces", "formula": "Zn18C120H24O84Si147", "method": "Quenched from the melt with the learned potential PET-MAD, and partly relaxed in r²SCAN with the channel's inner planes held. The barriers use this stack's line-up, HSE06 edges for the channel, and dielectric-dependent PBE0 edges for the vibrating glass. The channel is two mirrored halves, whose backs are capped with hydrogen and face each other across a gap.", "check_against_measurements": {"summary": "Barriers for holes were compared with 18 photoemission values from three groups, mostly of simple oxides on GaN. A change of insulator within one group's values was 0.63 eV off, against 1.03 eV for predicting no change, but among the metal oxides alone it was hardly better than predicting no change. Barriers for electrons failed the same check (1.6 eV off, no better than no change), and oxynitrides, the interface's own dipole and the other properties are unchecked.", "properties": {"barrier for holes": {"bar": "missed, with an error in a change of 0.63 eV, where 0.5 was allowed and predicting no change gives 1.03", "least_change_taken_as_resolved": "0.65 eV"}}, "failed": {"barrier for electrons": "an error in a change of 1.63 eV, against a bar of 0.50 and 1.60 for predicting no change"}}, "known_limit": "Against 12 measured cases on GaN and SiC, ten of this method's conduction edges were within about 0.8 eV, as often high as low. MgO's was about 3 eV too low, and that of an oxide of Al and Ti 1.5 eV too high. So a change in the barrier for electrons between insulators was no better than predicting none.", "caveats": ["By our own rule, a cell is partly crystallised if its cations' strongest Bragg peak is over half a perfect crystal's. Glassy ones have 0.15 to 0.4 of it, and some lie between.", "The hybrid's gaps of these glasses can miss those of real films by about 2 eV either way. Silica's is 9.9 eV against a measured 8.9 (Afanas'ev and Stesmans, 2000), and MgO's barriers on GaN are 2.3 eV for holes and 0.1 for electrons, against a measured 1.2 and 2.8 (Supardan and colleagues, 2019)."], "against_photoemission": "This very pair wasn't compared. In the check's SiO₂ on 4H-SiC, the insulator's conduction edge over the channel's valence edge is 0.13 eV above one group's measured value, and the barrier for holes is 0.88 eV above one group's measured value. This design may miss by another amount.", "quench_ps": 13.8, "partly_crystallised": false, "strongest_bragg_peak_of_the_cations": 0.216, "barriers_ev": {"electrons": 0.741, "holes": 3.14}, "r2scan_gap_at_one_k_point_ev": 2.514, "largest_force_left_ev_angstrom": 0.049, "structure_from_learned_potential": {"lattice_angstrom": [[9.228, 5.328, 0.0], [-9.228, 5.328, 0.0], [0.0, 0.0, 47.776]], "sites_fractional": [["Si", 0.0019, 0.501, 0.5738], ["Si", 0.1625, 0.826, 0.5747], ["Si", 0.0004, 0.0018, 0.5734], ["Si", 0.1684, 0.334, 0.5726], ["Si", 0.3313, 0.6694, 0.5733], ["Si", 0.3275, 0.1662, 0.5755], ["Si", 0.5012, 0.5039, 0.5731], ["Si", 0.6632, 0.8332, 0.5722], ["Si", 0.4997, 0.0054, 0.5745], ["Si", 0.6655, 0.3296, 0.5744], ["Si", 0.8275, 0.6671, 0.5736], ["Si", 0.8333, 0.1649, 0.5731], ["C", 0.1652, 0.665, 0.5597], ["C", 0.329, 0.9978, 0.5619], ["C", 0.1651, 0.1671, 0.5596], ["C", 0.3347, 0.5035, 0.5605], ["C", 0.4975, 0.8365, 0.561], ["C", 0.4993, 0.3338, 0.5617], ["C", 0.6654, 0.6675, 0.5592], ["C", 0.8317, 0.9982, 0.56], ["C", 0.6664, 0.1665, 0.56], ["C", 0.8326, 0.5005, 0.5623], ["C", 0.9981, 0.8311, 0.5614], ["C", 0.9999, 0.3346, 0.5605], ["Si", 0.1664, 0.6664, 0.5206], ["Si", 0.3322, 0.9995, 0.5218], ["Si", 0.1665, 0.1666, 0.5208], ["Si", 0.3336, 0.5007, 0.5209], ["Si", 0.4993, 0.8343, 0.5211], ["Si", 0.4996, 0.333, 0.5216], ["Si", 0.6667, 0.6667, 0.5203], ["Si", 0.8332, 0.9998, 0.5208], ["Si", 0.6663, 0.1665, 0.5209], ["Si", 0.8331, 0.5, 0.5215], ["Si", 0.9999, 0.8329, 0.5213], ["Si", 0.9999, 0.3337, 0.5209], ["C", 0.1667, 0.5, 0.5078], ["C", 0.3333, 0.8333, 0.5078], ["C", 0.1667, 1.0, 0.5078], ["C", 0.3333, 0.3333, 0.5078], ["C", 0.5, 0.6667, 0.5078], ["C", 0.5, 0.1667, 0.5078], ["C", 0.6667, 0.5, 0.5078], ["C", 0.8333, 0.8333, 0.5078], ["C", 0.6667, 1.0, 0.5078], ["C", 0.8333, 0.3333, 0.5078], ["C", 0.0, 0.6667, 0.5078], ["C", 0.0, 0.1667, 0.5078], ["Si", 0.1667, 0.5, 0.4682], ["Si", 0.3333, 0.8333, 0.4682], ["Si", 0.1667, 1.0, 0.4682], ["Si", 0.3333, 0.3333, 0.4682], ["Si", 0.5, 0.6667, 0.4682], ["Si", 0.5, 0.1667, 0.4682], ["Si", 0.6667, 0.5, 0.4682], ["Si", 0.8333, 0.8333, 0.4682], ["Si", 0.6667, 1.0, 0.4682], ["Si", 0.8333, 0.3333, 0.4682], ["Si", 0.0, 0.6667, 0.4682], ["Si", 0.0, 0.1667, 0.4682], ["C", 0.1667, 0.6667, 0.455], ["C", 0.3333, 0.0, 0.455], ["C", 0.1667, 0.1667, 0.455], ["C", 0.3333, 0.5, 0.455], ["C", 0.5, 0.8333, 0.455], ["C", 0.5, 0.3333, 0.455], ["C", 0.6667, 0.6667, 0.455], ["C", 0.8333, 0.0, 0.455], ["C", 0.6667, 0.1667, 0.455], ["C", 0.8333, 0.5, 0.455], ["C", 0.0, 0.8333, 0.455], ["C", 0.0, 0.3333, 0.455], ["Si", 0.1667, 0.6667, 0.4155], ["Si", 0.3333, 0.0, 0.4155], ["Si", 0.1667, 0.1667, 0.4155], ["Si", 0.3333, 0.5, 0.4155], ["Si", 0.5, 0.8333, 0.4155], ["Si", 0.5, 0.3333, 0.4155], ["Si", 0.6667, 0.6667, 0.4155], ["Si", 0.8333, 0.0, 0.4155], ["Si", 0.6667, 0.1667, 0.4155], ["Si", 0.8333, 0.5, 0.4155], ["Si", 0.0, 0.8333, 0.4155], ["Si", 0.0, 0.3333, 0.4155], ["C", 1.0, 0.5, 0.4024], ["C", 0.1667, 0.8333, 0.4024], ["C", 0.0, 0.0, 0.4024], ["C", 0.1667, 0.3333, 0.4024], ["C", 0.3333, 0.6667, 0.4024], ["C", 0.3333, 0.1667, 0.4024], ["C", 0.5, 0.5, 0.4024], ["C", 0.6667, 0.8333, 0.4024], ["C", 0.5, 1.0, 0.4024], ["C", 0.6667, 0.3333, 0.4024], ["C", 0.8333, 0.6667, 0.4024], ["C", 0.8333, 0.1667, 0.4024], ["Si", 1.0, 0.5, 0.3628], ["Si", 0.1667, 0.8333, 0.3628], ["Si", 0.0, 0.0, 0.3628], ["Si", 0.1667, 0.3333, 0.3628], ["Si", 0.3333, 0.6667, 0.3628], ["Si", 0.3333, 0.1667, 0.3628], ["Si", 0.5, 0.5, 0.3628], ["Si", 0.6667, 0.8333, 0.3628], ["Si", 0.5, 1.0, 0.3628], ["Si", 0.6667, 0.3333, 0.3628], ["Si", 0.8333, 0.6667, 0.3628], ["Si", 0.8333, 0.1667, 0.3628], ["C", 0.1667, 0.6667, 0.3496], ["C", 0.3333, 0.0, 0.3496], ["C", 0.1667, 0.1667, 0.3496], ["C", 0.3333, 0.5, 0.3496], ["C", 0.5, 0.8333, 0.3496], ["C", 0.5, 0.3333, 0.3496], ["C", 0.6667, 0.6667, 0.3496], ["C", 0.8333, 0.0, 0.3496], ["C", 0.6667, 0.1667, 0.3496], ["C", 0.8333, 0.5, 0.3496], ["C", 0.0, 0.8333, 0.3496], ["C", 0.0, 0.3333, 0.3496], ["H", 0.1667, 0.6667, 0.3272], ["H", 0.3333, 0.0, 0.3272], ["H", 0.1667, 0.1667, 0.3272], ["H", 0.3333, 0.5, 0.3272], ["H", 0.5, 0.8333, 0.3272], ["H", 0.5, 0.3333, 0.3272], ["H", 0.6667, 0.6667, 0.3272], ["H", 0.8333, 0.0, 0.3272], ["H", 0.6667, 0.1667, 0.3272], ["H", 0.8333, 0.5, 0.3272], ["H", 0.0, 0.8333, 0.3272], ["H", 0.0, 0.3333, 0.3272], ["Si", 0.0037, 0.508, 0.0004], ["Si", 0.168, 0.8399, 0.0029], ["Si", 0.0007, 0.0038, 0.9999], ["Si", 0.1728, 0.3428, 0.9979], ["Si", 0.3323, 0.6745, 0.001], ["Si", 0.335, 0.1713, 0.9988], ["Si", 0.498, 0.5026, 0.9983], ["Si", 0.6709, 0.8373, 0.9992], ["Si", 0.5063, 0.0096, 0.9991], ["Si", 0.6679, 0.3362, 0.0003], ["Si", 0.8351, 0.6718, 0.0007], ["Si", 0.8339, 0.1715, 0.0001], ["C", 0.1672, 0.6714, 0.0153], ["C", 0.338, 0.0061, 0.013], ["C", 0.1673, 0.1724, 0.0118], ["C", 0.3353, 0.5066, 0.0127], ["C", 0.504, 0.8396, 0.0117], ["C", 0.5017, 0.3387, 0.0125], ["C", 0.6653, 0.6681, 0.0126], ["C", 0.8346, 0.0046, 0.0131], ["C", 0.6692, 0.1717, 0.0144], ["C", 0.8348, 0.5042, 0.0126], ["C", 0.0003, 0.8384, 0.0143], ["C", 0.0037, 0.3387, 0.0117], ["Si", 0.1666, 0.667, 0.0537], ["Si", 0.3349, 0.0016, 0.0526], ["Si", 0.1666, 0.1678, 0.052], ["Si", 0.3336, 0.5008, 0.0524], ["Si", 0.5011, 0.8347, 0.0522], ["Si", 0.5003, 0.3344, 0.0522], ["Si", 0.6658, 0.6664, 0.0524], ["Si", 0.8334, 0.0007, 0.0526], ["Si", 0.6667, 0.1672, 0.0531], ["Si", 0.8335, 0.5007, 0.0526], ["Si", 0.9998, 0.8342, 0.0532], ["Si", 0.0011, 0.3341, 0.0521], ["C", 0.1667, 0.5, 0.0658], ["C", 0.3333, 0.8333, 0.0658], ["C", 0.1667, 1.0, 0.0658], ["C", 0.3333, 0.3333, 0.0658], ["C", 0.5, 0.6667, 0.0658], ["C", 0.5, 0.1667, 0.0658], ["C", 0.6667, 0.5, 0.0658], ["C", 0.8333, 0.8333, 0.0658], ["C", 0.6667, 1.0, 0.0658], ["C", 0.8333, 0.3333, 0.0658], ["C", 0.0, 0.6667, 0.0658], ["C", 0.0, 0.1667, 0.0658], ["Si", 0.1667, 0.5, 0.1054], ["Si", 0.3333, 0.8333, 0.1054], ["Si", 0.1667, 1.0, 0.1054], ["Si", 0.3333, 0.3333, 0.1054], ["Si", 0.5, 0.6667, 0.1054], ["Si", 0.5, 0.1667, 0.1054], ["Si", 0.6667, 0.5, 0.1054], ["Si", 0.8333, 0.8333, 0.1054], ["Si", 0.6667, 1.0, 0.1054], ["Si", 0.8333, 0.3333, 0.1054], ["Si", 0.0, 0.6667, 0.1054], ["Si", 0.0, 0.1667, 0.1054], ["C", 0.1667, 0.6667, 0.1186], ["C", 0.3333, 0.0, 0.1186], ["C", 0.1667, 0.1667, 0.1186], ["C", 0.3333, 0.5, 0.1186], ["C", 0.5, 0.8333, 0.1186], ["C", 0.5, 0.3333, 0.1186], ["C", 0.6667, 0.6667, 0.1186], ["C", 0.8333, 0.0, 0.1186], ["C", 0.6667, 0.1667, 0.1186], ["C", 0.8333, 0.5, 0.1186], ["C", 0.0, 0.8333, 0.1186], ["C", 0.0, 0.3333, 0.1186], ["Si", 0.1667, 0.6667, 0.1581], ["Si", 0.3333, 0.0, 0.1581], ["Si", 0.1667, 0.1667, 0.1581], ["Si", 0.3333, 0.5, 0.1581], ["Si", 0.5, 0.8333, 0.1581], ["Si", 0.5, 0.3333, 0.1581], ["Si", 0.6667, 0.6667, 0.1581], ["Si", 0.8333, 0.0, 0.1581], ["Si", 0.6667, 0.1667, 0.1581], ["Si", 0.8333, 0.5, 0.1581], ["Si", 0.0, 0.8333, 0.1581], ["Si", 0.0, 0.3333, 0.1581], ["C", 1.0, 0.5, 0.1712], ["C", 0.1667, 0.8333, 0.1712], ["C", 0.0, 0.0, 0.1712], ["C", 0.1667, 0.3333, 0.1712], ["C", 0.3333, 0.6667, 0.1712], ["C", 0.3333, 0.1667, 0.1712], ["C", 0.5, 0.5, 0.1712], ["C", 0.6667, 0.8333, 0.1712], ["C", 0.5, 1.0, 0.1712], ["C", 0.6667, 0.3333, 0.1712], ["C", 0.8333, 0.6667, 0.1712], ["C", 0.8333, 0.1667, 0.1712], ["Si", 1.0, 0.5, 0.2108], ["Si", 0.1667, 0.8333, 0.2108], ["Si", 0.0, 0.0, 0.2108], ["Si", 0.1667, 0.3333, 0.2108], ["Si", 0.3333, 0.6667, 0.2108], ["Si", 0.3333, 0.1667, 0.2108], ["Si", 0.5, 0.5, 0.2108], ["Si", 0.6667, 0.8333, 0.2108], ["Si", 0.5, 1.0, 0.2108], ["Si", 0.6667, 0.3333, 0.2108], ["Si", 0.8333, 0.6667, 0.2108], ["Si", 0.8333, 0.1667, 0.2108], ["C", 0.1667, 0.6667, 0.224], ["C", 0.3333, 0.0, 0.224], ["C", 0.1667, 0.1667, 0.224], ["C", 0.3333, 0.5, 0.224], ["C", 0.5, 0.8333, 0.224], ["C", 0.5, 0.3333, 0.224], ["C", 0.6667, 0.6667, 0.224], ["C", 0.8333, 0.0, 0.224], ["C", 0.6667, 0.1667, 0.224], ["C", 0.8333, 0.5, 0.224], ["C", 0.0, 0.8333, 0.224], ["C", 0.0, 0.3333, 0.224], ["H", 0.1667, 0.6667, 0.2464], ["H", 0.3333, 0.0, 0.2464], ["H", 0.1667, 0.1667, 0.2464], ["H", 0.3333, 0.5, 0.2464], ["H", 0.5, 0.8333, 0.2464], ["H", 0.5, 0.3333, 0.2464], ["H", 0.6667, 0.6667, 0.2464], ["H", 0.8333, 0.0, 0.2464], ["H", 0.6667, 0.1667, 0.2464], ["H", 0.8333, 0.5, 0.2464], ["H", 0.0, 0.8333, 0.2464], ["H", 0.0, 0.3333, 0.2464], ["Si", 0.028, 0.443, 0.7808], ["O", 0.5707, 0.3361, 0.7031], ["O", 0.1792, 0.5185, 0.649], ["Si", 0.3511, 0.6075, 0.7866], ["O", 0.9489, 0.3146, 0.757], ["O", 0.0712, 0.3949, 0.7062], ["O", 0.1259, 0.8498, 0.8841], ["O", 0.5101, 0.0272, 0.6088], ["O", 0.1917, 0.4525, 0.786], ["Zn", 0.7984, 0.0289, 0.6419], ["O", 0.6468, 0.733, 0.8421], ["O", 0.9402, 0.3821, 0.8093], ["Zn", 0.6176, 0.1936, 0.684], ["Si", 0.9448, 0.8231, 0.7787], ["Zn", 0.7728, 0.8853, 0.8205], ["Si", 0.9016, 0.7141, 0.7183], ["O", 0.1613, 0.7151, 0.9231], ["O", 0.5792, 0.6101, 0.6549], ["O", 0.1243, 0.9212, 0.7873], ["Si", 0.0181, 0.1398, 0.8429], ["Si", 0.6899, 0.9846, 0.7127], ["Zn", 0.1225, 0.2935, 0.68], ["Zn", 0.1685, 0.1495, 0.6336], ["O", 0.0552, 0.0568, 0.8681], ["O", 0.3595, 0.0104, 0.9122], ["O", 0.6746, 0.3214, 0.9661], ["Zn", 0.0049, 0.3198, 0.6275], ["O", 0.6975, 0.2042, 0.9191], ["O", 0.1416, 0.7831, 0.6088], ["O", 0.4787, 0.4963, 0.9636], ["O", 0.6142, 0.3231, 0.8802], ["O", 0.5021, 0.4291, 0.8449], ["O", 0.9991, 0.1688, 0.6525], ["Si", 0.3386, 0.4415, 0.9424], ["O", 0.9799, 0.9803, 0.9657], ["O", 0.1775, 0.3405, 0.6066], ["O", 0.3154, 0.6731, 0.6081], ["Zn", 0.791, 0.2359, 0.8315], ["O", 0.5399, 0.6428, 0.7037], ["Si", 0.6797, 0.1822, 0.9524], ["O", 0.562, 0.0306, 0.711], ["O", 0.6171, 0.2658, 0.8258], ["O", 0.3199, 0.1694, 0.6086], ["O", 0.1643, 0.828, 0.9689], ["O", 0.8181, 0.1753, 0.9659], ["O", 0.8513, 0.8959, 0.7856], ["O", 0.891, 0.6728, 0.7964], ["Si", 0.9226, 0.6583, 0.8294], ["O", 0.9626, 0.8166, 0.7451], ["Zn", 0.2193, 0.7859, 0.7749], ["Si", 0.6887, 0.3849, 0.728], ["O", 0.3625, 0.7438, 0.714], ["Si", 0.5041, 0.5847, 0.8423], ["O", 0.7844, 0.8242, 0.6475], ["O", 0.8371, 0.6909, 0.9665], ["O", 0.1548, 0.4905, 0.889], ["O", 0.4014, 0.5742, 0.8684], ["O", 0.6499, 0.8155, 0.6064], ["Zn", 0.3351, 0.478, 0.6325], ["O", 0.351, 0.7814, 0.8872], ["O", 0.1065, 0.9441, 0.6598], ["O", 0.6684, 0.3136, 0.6086], ["Zn", 0.9727, 0.8422, 0.6305], ["Zn", 0.0317, 0.4846, 0.8587], ["O", 0.1964, 0.3689, 0.9635], ["O", 0.2321, 0.0093, 0.8379], ["Si", 0.4879, 0.7063, 0.7287], ["O", 0.7786, 0.5333, 0.8447], ["O", 0.179, 0.7343, 0.6574], ["O", 0.6955, 0.8371, 0.9651], ["Si", 0.6769, 0.7424, 0.6794], ["Zn", 0.5344, 0.2621, 0.7898], ["Si", 0.5918, 0.1705, 0.6294], ["Si", 0.6643, 0.689, 0.6244], ["O", 0.8499, 0.0838, 0.8373], ["O", 0.0247, 0.5373, 0.9664], ["O", 0.5348, 0.0368, 0.9649], ["O", 0.8486, 0.3102, 0.8701], ["O", 0.0685, 0.5938, 0.7667], ["O", 0.3693, 0.581, 0.9228], ["Zn", 0.2171, 0.3405, 0.8848], ["Si", 0.1653, 0.6875, 0.9557], ["O", 0.3349, 0.1788, 0.9659], ["O", 0.4985, 0.2008, 0.6524], ["O", 0.9492, 0.8156, 0.8423], ["O", 0.4238, 0.6076, 0.7561], ["O", 0.5166, 0.5371, 0.6076], ["Zn", 0.2509, 0.3381, 0.8106], ["Si", 0.9216, 0.2966, 0.7242], ["O", 0.0596, 0.6454, 0.8378], ["O", 0.0047, 0.0018, 0.6071], ["O", 0.3096, 0.6858, 0.9671], ["O", 0.2937, 0.328, 0.6612], ["Si", 0.203, 0.0611, 0.8077], ["O", 0.0854, 0.1167, 0.8132], ["Zn", 0.4679, 0.3451, 0.6717], ["O", 0.3572, 0.7517, 0.7947], ["Si", 0.155, 0.8488, 0.677], ["O", 0.6983, 0.1454, 0.651], ["O", 0.8153, 0.7582, 0.6966], ["O", 0.8023, 0.6722, 0.6089], ["Si", 0.0934, 0.9293, 0.8593], ["O", 0.3432, 0.9351, 0.7493], ["O", 0.8576, 0.4892, 0.9087], ["Si", 0.3863, 0.9148, 0.7193], ["Zn", 0.3297, 0.1484, 0.9281], ["O", 0.0222, 0.5094, 0.6092], ["O", 0.6261, 0.8641, 0.7373], ["O", 0.6306, 0.3088, 0.757], ["Si", 0.7582, 0.3326, 0.8953], ["O", 0.3059, 0.944, 0.6936], ["O", 0.1347, 0.3106, 0.8479], ["O", 0.792, 0.5569, 0.7301], ["O", 0.3076, 0.3174, 0.9178], ["Si", 0.259, 0.8505, 0.9017], ["Si", 0.1696, 0.6492, 0.6264], ["Si", 0.8388, 0.8354, 0.9524], ["O", 0.4189, 0.5476, 0.8113], ["Si", 0.6266, 0.3846, 0.8487], ["O", 0.8475, 0.8145, 0.9197], ["Si", 0.3212, 0.6185, 0.8927], ["Zn", 0.1835, 0.5908, 0.6878], ["O", 0.8413, 0.1644, 0.6066], ["Zn", 0.861, 0.6545, 0.9135], ["O", 0.337, 0.2105, 0.7964], ["O", 0.04, 0.7291, 0.6999], ["O", 0.7976, 0.3314, 0.7131], ["O", 0.678, 0.9009, 0.6835], ["O", 0.8492, 0.1231, 0.7164]]}, "structure_after_r2scan": {"lattice_angstrom": [[9.228, 5.328, 0.0], [-9.228, 5.328, 0.0], [0.0, 0.0, 47.776]], "sites_fractional": [["Si", 0.0003, 0.4989, 0.5733], ["Si", 0.162, 0.824, 0.5744], ["Si", 0.9989, 0.9978, 0.5734], ["Si", 0.1665, 0.3311, 0.5726], ["Si", 0.33, 0.6651, 0.5733], ["Si", 0.3275, 0.1638, 0.5753], ["Si", 0.5007, 0.5012, 0.5729], ["Si", 0.6628, 0.8302, 0.5725], ["Si", 0.499, 0.002, 0.5741], ["Si", 0.665, 0.3263, 0.5745], ["Si", 0.8274, 0.6639, 0.5732], ["Si", 0.833, 0.1627, 0.5732], ["C", 0.1652, 0.6632, 0.5597], ["C", 0.3288, 0.9958, 0.5619], ["C", 0.164, 0.1644, 0.5599], ["C", 0.3335, 0.5001, 0.5605], ["C", 0.4968, 0.8329, 0.5613], ["C", 0.4993, 0.3316, 0.5619], ["C", 0.665, 0.6653, 0.5592], ["C", 0.8309, 0.9957, 0.5603], ["C", 0.6661, 0.1639, 0.56], ["C", 0.8312, 0.4975, 0.5621], ["C", 0.9977, 0.8287, 0.5612], ["C", 0.999, 0.3324, 0.5604], ["Si", 0.1666, 0.6662, 0.5206], ["Si", 0.3321, 0.999, 0.5217], ["Si", 0.1662, 0.1661, 0.5209], ["Si", 0.3334, 0.5001, 0.5208], ["Si", 0.4992, 0.8335, 0.5211], ["Si", 0.4998, 0.3327, 0.5216], ["Si", 0.6667, 0.6664, 0.5203], ["Si", 0.8329, 0.9992, 0.5209], ["Si", 0.6663, 0.1661, 0.5209], ["Si", 0.8327, 0.4993, 0.5214], ["Si", 0.9998, 0.8325, 0.5212], ["Si", 0.9997, 0.3332, 0.5209], ["C", 0.1667, 0.5, 0.5078], ["C", 0.3333, 0.8333, 0.5078], ["C", 0.1667, 1.0, 0.5078], ["C", 0.3333, 0.3333, 0.5078], ["C", 0.5, 0.6667, 0.5078], ["C", 0.5, 0.1667, 0.5078], ["C", 0.6667, 0.5, 0.5078], ["C", 0.8333, 0.8333, 0.5078], ["C", 0.6667, 1.0, 0.5078], ["C", 0.8333, 0.3333, 0.5078], ["C", 0.0, 0.6667, 0.5078], ["C", 0.0, 0.1667, 0.5078], ["Si", 0.1667, 0.5, 0.4682], ["Si", 0.3333, 0.8333, 0.4682], ["Si", 0.1667, 1.0, 0.4682], ["Si", 0.3333, 0.3333, 0.4682], ["Si", 0.5, 0.6667, 0.4682], ["Si", 0.5, 0.1667, 0.4682], ["Si", 0.6667, 0.5, 0.4682], ["Si", 0.8333, 0.8333, 0.4682], ["Si", 0.6667, 1.0, 0.4682], ["Si", 0.8333, 0.3333, 0.4682], ["Si", 0.0, 0.6667, 0.4682], ["Si", 0.0, 0.1667, 0.4682], ["C", 0.1667, 0.6667, 0.455], ["C", 0.3333, 0.0, 0.455], ["C", 0.1667, 0.1667, 0.455], ["C", 0.3333, 0.5, 0.455], ["C", 0.5, 0.8333, 0.455], ["C", 0.5, 0.3333, 0.455], ["C", 0.6667, 0.6667, 0.455], ["C", 0.8333, 0.0, 0.455], ["C", 0.6667, 0.1667, 0.455], ["C", 0.8333, 0.5, 0.455], ["C", 0.0, 0.8333, 0.455], ["C", 0.0, 0.3333, 0.455], ["Si", 0.1667, 0.6667, 0.4155], ["Si", 0.3333, 0.0, 0.4155], ["Si", 0.1667, 0.1667, 0.4155], ["Si", 0.3333, 0.5, 0.4155], ["Si", 0.5, 0.8333, 0.4155], ["Si", 0.5, 0.3333, 0.4155], ["Si", 0.6667, 0.6667, 0.4155], ["Si", 0.8333, 0.0, 0.4155], ["Si", 0.6667, 0.1667, 0.4155], ["Si", 0.8333, 0.5, 0.4155], ["Si", 0.0, 0.8333, 0.4155], ["Si", 0.0, 0.3333, 0.4155], ["C", 1.0, 0.5, 0.4024], ["C", 0.1667, 0.8333, 0.4024], ["C", 0.0, 0.0, 0.4024], ["C", 0.1667, 0.3333, 0.4024], ["C", 0.3333, 0.6667, 0.4024], ["C", 0.3333, 0.1667, 0.4024], ["C", 0.5, 0.5, 0.4024], ["C", 0.6667, 0.8333, 0.4024], ["C", 0.5, 1.0, 0.4024], ["C", 0.6667, 0.3333, 0.4024], ["C", 0.8333, 0.6667, 0.4024], ["C", 0.8333, 0.1667, 0.4024], ["Si", 1.0, 0.5, 0.3628], ["Si", 0.1667, 0.8333, 0.3628], ["Si", 0.0, 0.0, 0.3628], ["Si", 0.1667, 0.3333, 0.3628], ["Si", 0.3333, 0.6667, 0.3628], ["Si", 0.3333, 0.1667, 0.3628], ["Si", 0.5, 0.5, 0.3628], ["Si", 0.6667, 0.8333, 0.3628], ["Si", 0.5, 1.0, 0.3628], ["Si", 0.6667, 0.3333, 0.3628], ["Si", 0.8333, 0.6667, 0.3628], ["Si", 0.8333, 0.1667, 0.3628], ["C", 0.1667, 0.6667, 0.3496], ["C", 0.3333, 0.0, 0.3496], ["C", 0.1667, 0.1667, 0.3496], ["C", 0.3333, 0.5, 0.3496], ["C", 0.5, 0.8333, 0.3496], ["C", 0.5, 0.3333, 0.3496], ["C", 0.6667, 0.6667, 0.3496], ["C", 0.8333, 0.0, 0.3496], ["C", 0.6667, 0.1667, 0.3496], ["C", 0.8333, 0.5, 0.3496], ["C", 0.0, 0.8333, 0.3496], ["C", 0.0, 0.3333, 0.3496], ["H", 0.1667, 0.6667, 0.3272], ["H", 0.3333, 0.0, 0.3272], ["H", 0.1667, 0.1667, 0.3272], ["H", 0.3333, 0.5, 0.3272], ["H", 0.5, 0.8333, 0.3272], ["H", 0.5, 0.3333, 0.3272], ["H", 0.6667, 0.6667, 0.3272], ["H", 0.8333, 0.0, 0.3272], ["H", 0.6667, 0.1667, 0.3272], ["H", 0.8333, 0.5, 0.3272], ["H", 0.0, 0.8333, 0.3272], ["H", 0.0, 0.3333, 0.3272], ["Si", 0.0027, 0.504, 0.0007], ["Si", 0.1678, 0.8361, 0.0024], ["Si", 0.0002, 0.0001, 0.9999], ["Si", 0.1716, 0.3387, 0.9982], ["Si", 0.3326, 0.6705, 0.001], ["Si", 0.3345, 0.1676, 0.9989], ["Si", 0.497, 0.4986, 0.9984], ["Si", 0.671, 0.8341, 0.9991], ["Si", 0.5055, 0.0061, 0.9992], ["Si", 0.6679, 0.3333, 0.0003], ["Si", 0.8346, 0.6679, 0.001], ["Si", 0.8338, 0.1683, 0.0005], ["C", 0.1673, 0.6686, 0.0151], ["C", 0.337, 0.0026, 0.0128], ["C", 0.1669, 0.169, 0.0118], ["C", 0.3348, 0.5034, 0.0128], ["C", 0.5039, 0.8366, 0.0115], ["C", 0.5014, 0.3354, 0.0123], ["C", 0.6648, 0.6649, 0.0126], ["C", 0.8345, 0.0018, 0.013], ["C", 0.6687, 0.1688, 0.0144], ["C", 0.8342, 0.5011, 0.0128], ["C", 0.0008, 0.8353, 0.0141], ["C", 0.0031, 0.3355, 0.0119], ["Si", 0.1666, 0.6666, 0.0535], ["Si", 0.3346, 0.0009, 0.0525], ["Si", 0.1663, 0.167, 0.052], ["Si", 0.3336, 0.5003, 0.0524], ["Si", 0.5011, 0.8342, 0.0521], ["Si", 0.5003, 0.3338, 0.0521], ["Si", 0.6655, 0.6657, 0.0523], ["Si", 0.8334, 0.0002, 0.0525], ["Si", 0.6666, 0.1667, 0.053], ["Si", 0.8333, 0.5001, 0.0526], ["Si", 0.0, 0.8338, 0.0531], ["Si", 0.0009, 0.3336, 0.0522], ["C", 0.1667, 0.5, 0.0658], ["C", 0.3333, 0.8333, 0.0658], ["C", 0.1667, 1.0, 0.0658], ["C", 0.3333, 0.3333, 0.0658], ["C", 0.5, 0.6667, 0.0658], ["C", 0.5, 0.1667, 0.0658], ["C", 0.6667, 0.5, 0.0658], ["C", 0.8333, 0.8333, 0.0658], ["C", 0.6667, 1.0, 0.0658], ["C", 0.8333, 0.3333, 0.0658], ["C", 0.0, 0.6667, 0.0658], ["C", 0.0, 0.1667, 0.0658], ["Si", 0.1667, 0.5, 0.1054], ["Si", 0.3333, 0.8333, 0.1054], ["Si", 0.1667, 1.0, 0.1054], ["Si", 0.3333, 0.3333, 0.1054], ["Si", 0.5, 0.6667, 0.1054], ["Si", 0.5, 0.1667, 0.1054], ["Si", 0.6667, 0.5, 0.1054], ["Si", 0.8333, 0.8333, 0.1054], ["Si", 0.6667, 1.0, 0.1054], ["Si", 0.8333, 0.3333, 0.1054], ["Si", 0.0, 0.6667, 0.1054], ["Si", 0.0, 0.1667, 0.1054], ["C", 0.1667, 0.6667, 0.1186], ["C", 0.3333, 0.0, 0.1186], ["C", 0.1667, 0.1667, 0.1186], ["C", 0.3333, 0.5, 0.1186], ["C", 0.5, 0.8333, 0.1186], ["C", 0.5, 0.3333, 0.1186], ["C", 0.6667, 0.6667, 0.1186], ["C", 0.8333, 0.0, 0.1186], ["C", 0.6667, 0.1667, 0.1186], ["C", 0.8333, 0.5, 0.1186], ["C", 0.0, 0.8333, 0.1186], ["C", 0.0, 0.3333, 0.1186], ["Si", 0.1667, 0.6667, 0.1581], ["Si", 0.3333, 0.0, 0.1581], ["Si", 0.1667, 0.1667, 0.1581], ["Si", 0.3333, 0.5, 0.1581], ["Si", 0.5, 0.8333, 0.1581], ["Si", 0.5, 0.3333, 0.1581], ["Si", 0.6667, 0.6667, 0.1581], ["Si", 0.8333, 0.0, 0.1581], ["Si", 0.6667, 0.1667, 0.1581], ["Si", 0.8333, 0.5, 0.1581], ["Si", 0.0, 0.8333, 0.1581], ["Si", 0.0, 0.3333, 0.1581], ["C", 1.0, 0.5, 0.1712], ["C", 0.1667, 0.8333, 0.1712], ["C", 0.0, 0.0, 0.1712], ["C", 0.1667, 0.3333, 0.1712], ["C", 0.3333, 0.6667, 0.1712], ["C", 0.3333, 0.1667, 0.1712], ["C", 0.5, 0.5, 0.1712], ["C", 0.6667, 0.8333, 0.1712], ["C", 0.5, 1.0, 0.1712], ["C", 0.6667, 0.3333, 0.1712], ["C", 0.8333, 0.6667, 0.1712], ["C", 0.8333, 0.1667, 0.1712], ["Si", 1.0, 0.5, 0.2108], ["Si", 0.1667, 0.8333, 0.2108], ["Si", 0.0, 0.0, 0.2108], ["Si", 0.1667, 0.3333, 0.2108], ["Si", 0.3333, 0.6667, 0.2108], ["Si", 0.3333, 0.1667, 0.2108], ["Si", 0.5, 0.5, 0.2108], ["Si", 0.6667, 0.8333, 0.2108], ["Si", 0.5, 1.0, 0.2108], ["Si", 0.6667, 0.3333, 0.2108], ["Si", 0.8333, 0.6667, 0.2108], ["Si", 0.8333, 0.1667, 0.2108], ["C", 0.1667, 0.6667, 0.224], ["C", 0.3333, 0.0, 0.224], ["C", 0.1667, 0.1667, 0.224], ["C", 0.3333, 0.5, 0.224], ["C", 0.5, 0.8333, 0.224], ["C", 0.5, 0.3333, 0.224], ["C", 0.6667, 0.6667, 0.224], ["C", 0.8333, 0.0, 0.224], ["C", 0.6667, 0.1667, 0.224], ["C", 0.8333, 0.5, 0.224], ["C", 0.0, 0.8333, 0.224], ["C", 0.0, 0.3333, 0.224], ["H", 0.1667, 0.6667, 0.2464], ["H", 0.3333, 0.0, 0.2464], ["H", 0.1667, 0.1667, 0.2464], ["H", 0.3333, 0.5, 0.2464], ["H", 0.5, 0.8333, 0.2464], ["H", 0.5, 0.3333, 0.2464], ["H", 0.6667, 0.6667, 0.2464], ["H", 0.8333, 0.0, 0.2464], ["H", 0.6667, 0.1667, 0.2464], ["H", 0.8333, 0.5, 0.2464], ["H", 0.0, 0.8333, 0.2464], ["H", 0.0, 0.3333, 0.2464], ["Si", 0.0293, 0.4127, 0.7818], ["O", 0.5704, 0.3184, 0.7024], ["O", 0.1527, 0.5036, 0.6495], ["Si", 0.351, 0.574, 0.7858], ["O", 0.9413, 0.2866, 0.7581], ["O", 0.0668, 0.3708, 0.7074], ["O", 0.1148, 0.8094, 0.882], ["O", 0.5087, 0.0201, 0.6084], ["O", 0.1914, 0.4187, 0.7855], ["Zn", 0.8017, 0.0197, 0.6406], ["O", 0.65, 0.7042, 0.8392], ["O", 0.9475, 0.3508, 0.8111], ["Zn", 0.602, 0.1641, 0.6839], ["Si", 0.9476, 0.7968, 0.7758], ["Zn", 0.777, 0.8566, 0.8178], ["Si", 0.9075, 0.6846, 0.7163], ["O", 0.16, 0.6965, 0.923], ["O", 0.5918, 0.5921, 0.6549], ["O", 0.1239, 0.8905, 0.786], ["Si", 0.0168, 0.1071, 0.8425], ["Si", 0.6888, 0.9605, 0.7141], ["Zn", 0.1277, 0.2804, 0.6804], ["Zn", 0.1663, 0.1556, 0.6309], ["O", 0.0482, 0.018, 0.867], ["O", 0.344, 0.9892, 0.9098], ["O", 0.6765, 0.3179, 0.966], ["Zn", 0.9995, 0.3162, 0.6285], ["O", 0.6998, 0.1951, 0.9194], ["O", 0.1401, 0.78, 0.6086], ["O", 0.4749, 0.4875, 0.9636], ["O", 0.6177, 0.3018, 0.879], ["O", 0.5018, 0.4012, 0.8442], ["O", 0.0017, 0.1606, 0.6525], ["Si", 0.3337, 0.4248, 0.9426], ["O", 0.9794, 0.9737, 0.9656], ["O", 0.1735, 0.3362, 0.6068], ["O", 0.3111, 0.6599, 0.6086], ["Zn", 0.7875, 0.2024, 0.8324], ["O", 0.547, 0.6236, 0.7037], ["Si", 0.6807, 0.1776, 0.9528], ["O", 0.5614, 0.0072, 0.7118], ["O", 0.6134, 0.2306, 0.8253], ["O", 0.3194, 0.1659, 0.6086], ["O", 0.1657, 0.8209, 0.9682], ["O", 0.8183, 0.1706, 0.9662], ["O", 0.8556, 0.8717, 0.7824], ["O", 0.886, 0.6443, 0.7929], ["Si", 0.9195, 0.6292, 0.8258], ["O", 0.9744, 0.7928, 0.7423], ["Zn", 0.2219, 0.7562, 0.7764], ["Si", 0.6874, 0.3603, 0.7273], ["O", 0.3628, 0.7217, 0.715], ["Si", 0.5057, 0.5577, 0.8412], ["O", 0.7849, 0.8154, 0.6476], ["O", 0.8366, 0.6841, 0.9666], ["O", 0.1559, 0.4723, 0.8855], ["O", 0.4083, 0.5577, 0.8673], ["O", 0.6523, 0.8102, 0.6069], ["Zn", 0.3316, 0.4765, 0.6315], ["O", 0.3493, 0.7613, 0.8862], ["O", 0.1004, 0.923, 0.6625], ["O", 0.6691, 0.307, 0.6087], ["Zn", 0.9805, 0.8384, 0.6307], ["Zn", 0.0318, 0.4593, 0.8545], ["O", 0.1925, 0.3597, 0.9637], ["O", 0.2279, 0.974, 0.8367], ["Si", 0.4875, 0.6816, 0.7284], ["O", 0.777, 0.5008, 0.8405], ["O", 0.2081, 0.7436, 0.6556], ["O", 0.6963, 0.8315, 0.9648], ["Si", 0.6838, 0.725, 0.6793], ["Zn", 0.533, 0.2264, 0.7891], ["Si", 0.5924, 0.1616, 0.6291], ["Si", 0.668, 0.6812, 0.6241], ["O", 0.8494, 0.0526, 0.8362], ["O", 0.0229, 0.5307, 0.9666], ["O", 0.534, 0.0334, 0.9649], ["O", 0.8521, 0.2892, 0.87], ["O", 0.0716, 0.5648, 0.768], ["O", 0.362, 0.5603, 0.9217], ["Zn", 0.2093, 0.3169, 0.886], ["Si", 0.1654, 0.6782, 0.9559], ["O", 0.3349, 0.1731, 0.9659], ["O", 0.4976, 0.1906, 0.6521], ["O", 0.9446, 0.7843, 0.8393], ["O", 0.422, 0.5758, 0.755], ["O", 0.5161, 0.5347, 0.6075], ["Zn", 0.2535, 0.3066, 0.811], ["Si", 0.917, 0.2695, 0.7251], ["O", 0.0604, 0.6216, 0.8334], ["O", 0.0021, 0.9944, 0.6073], ["O", 0.3099, 0.6775, 0.967], ["O", 0.3018, 0.3344, 0.6608], ["Si", 0.2011, 0.0293, 0.8068], ["O", 0.0844, 0.0854, 0.8126], ["Zn", 0.4788, 0.3465, 0.6697], ["O", 0.3597, 0.7185, 0.7949], ["Si", 0.1643, 0.8346, 0.6769], ["O", 0.6937, 0.1288, 0.6509], ["O", 0.8221, 0.7287, 0.6946], ["O", 0.8044, 0.6663, 0.6085], ["Si", 0.0868, 0.8929, 0.8575], ["O", 0.3508, 0.9101, 0.7518], ["O", 0.8599, 0.4787, 0.9064], ["Si", 0.3877, 0.8906, 0.7211], ["Zn", 0.3212, 0.1226, 0.9294], ["O", 0.0187, 0.5084, 0.6085], ["O", 0.6227, 0.839, 0.7385], ["O", 0.6277, 0.287, 0.7564], ["Si", 0.7628, 0.3183, 0.8947], ["O", 0.303, 0.9257, 0.6969], ["O", 0.1368, 0.2761, 0.8481], ["O", 0.7995, 0.5313, 0.7295], ["O", 0.3006, 0.2971, 0.9185], ["Si", 0.2529, 0.8259, 0.9005], ["Si", 0.1663, 0.644, 0.626], ["Si", 0.8391, 0.8283, 0.9524], ["O", 0.419, 0.5145, 0.8104], ["Si", 0.626, 0.3554, 0.8472], ["O", 0.8502, 0.8032, 0.9198], ["Si", 0.3217, 0.5985, 0.891], ["Zn", 0.1489, 0.5641, 0.6888], ["O", 0.8427, 0.1617, 0.6069], ["Zn", 0.8662, 0.6431, 0.9147], ["O", 0.3365, 0.1782, 0.7959], ["O", 0.0456, 0.6919, 0.6976], ["O", 0.7926, 0.3013, 0.7131], ["O", 0.6813, 0.8798, 0.685], ["O", 0.8486, 0.0966, 0.7182]]}, "definitions": "The barrier for holes is the channel's valence edge less the insulator's, and that for electrons is the insulator's conduction edge less the channel's. By our own rule, the glass's valence edge passes over one filled level for every 20 anions, which in oxides usually puts it 0.2 to 0.7 eV under the highest, and with nitrogen can put it further. Its conduction edge passes over up to as many empty levels that are spread over fewer than ten atoms.", "run_times": ["r²SCAN and HSE06 on the channel's crystal (8 atoms): 8 s on 16 vCPUs (Intel Xeon).", "melt, quench and vibrations of the glass with PET-MAD, 6 runs (122 atoms): 2,697 to 2,878 s each on 4 vCPUs (AMD EPYC).", "r²SCAN relaxation of the glass in the DFT code, 6 runs (122 atoms): 126 to 571 s each on 16 vCPUs (AMD EPYC).", "levels of the glass in the DFT code, once with HSE06 and twice with dielectric-dependent PBE0, 6 runs (122 atoms): 327 to 567 s each on 16 vCPUs (AMD EPYC, Intel Xeon).", "melt and quench of the insulator on the channel with PET-MAD, 10 runs (297 atoms): 1,307 to 3,585 s each on 16 vCPUs (AMD EPYC).", "r²SCAN relaxation of the stack in the DFT code, 10 runs (393 atoms): 208 to 593 s each on 16 vCPUs (Intel Xeon)."]}